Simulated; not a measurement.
{"material": "amorphous Ge₄₁Sb₂₇S₃₂", "family": "selector and phase-change alloys", "design": {"base": "Ge", "second": "S", "second_percent": 32, "third": "Sb", "third_percent": 27, "fourth": null, "fourth_percent": 0}, "nominal_atomic_percent": {"Ge": 41.0, "S": 32.0, "Sb": 27.0}, "method": "One cell of this glass, which learned potentials quenched from the melt and DFT then relaxed. One cell's values scatter about the glass's. The melts were cooled under a load, which was chosen to bring six trial glasses near their measured densities. So fast a quench leaves more disorder than a real glass has, and the composition may really crystallise or unmix. VASP then calculated the cells in r²SCAN+rVV10 at one k-point, without spin. A cell counts as relaxed if no force is over 0.15 eV/Å. A learned potential proposes how the ions follow a strain or a field, and directions in which it slides are pinned. That can leave one cell's modulus a fifth too high. The moduli are Voigt's averages, an upper bound. Neighbours are counted within 0.4 Å of the sum of their covalent radii but not across four-membered rings, and their means are over the atoms. The mean bond length averages each kind of bond's median. The formation energy is from the elements' crystals and molecules, whose runs had their own cutoff and k-meshes, with no correction. The electrons' responses are plain r²SCAN's. The spectrum is of independent electrons on a finer mesh, with the empty bands raised by HSE06's shift. Tauc's line is fitted where α is 100,000 to 400,000 per cm. The index is at 1550 nm, from that spectrum alone. The index leaves out the defects' absorption, below the Tauc gap or under 0.25 eV in r²SCAN. A nearly gapless cell's index can be a fifth from the others'.", "check_against_measurements": {"summary": "Against measurements on chalcogenide films and glasses, this method's mean error, and its root-mean-square error in a change, were: density 3% low and 4% (32 cases, and 1 with no value); Young's modulus 14% low and 20% (32 cases); index 7% high and 11% (18 cases); dielectric constant κ 4% high and 24% (8 cases, and 2 with no value); Tauc gap 22% low and 29% (27 cases). Over amorphous materials of all sorts, they were 1% high and 2% for 50 bond lengths, and 1% high and 13% for 53 coordination numbers. Between like materials the Tauc gap did no better than predicting no change. There were too few cases to judge dielectric constant κ. No formation energy or thermal conductivity was compared.", "properties": {"density": {"bar": "met", "least_change_taken_as_resolved": "10%"}, "Young's modulus": {"bar": "missed, with an error in a change of 20%, against a bar of 13% and 44% for predicting no change", "least_change_taken_as_resolved": "22%"}, "refractive index": {"bar": "missed, with an error in a change of 11%, against a bar of 3.5% and 22% for predicting no change", "least_change_taken_as_resolved": "13%"}, "mean bond length": {"bar": "missed, with an error in a change of 2.7% among films, against a bar of 2% and 22% for predicting no change", "least_change_taken_as_resolved": "4%"}, "mean coordination number": {"bar": "missed, with an error in a change of 13% (15% among films), against a bar of 10% and 69% for predicting no change", "least_change_taken_as_resolved": "17%"}}, "failed": {"Tauc gap, between like materials": "an error in a change of 29%, against a bar of 9% and 24% for predicting no change"}}, "atoms_in_the_cell": {"Ge": 40, "S": 31, "Sb": 26}, "density_g_per_cm3": 4.735, "youngs_modulus_gpa": 43.439, "mean_coordination": 3.134, "mean_bond_length_angstrom": 2.539, "formation_energy_ev_per_atom": -0.033, "bulk_modulus_gpa": 29.979, "shear_modulus_gpa": 17.258, "failures": [], "structure_from_the_learned_potential": {"cubic_cell_side_angstrom": 13.632, "positions_angstrom": {"Ge": [[12.519, 0.169, 10.422], [4.242, 9.379, 5.065], [5.121, 6.116, 7.927], [10.491, 7.031, 10.333], [9.145, 10.642, 11.3], [3.824, 8.943, 10.928], [11.197, 9.5, 0.161], [10.335, 10.975, 3.9], [0.514, 3.363, 1.93], [8.793, 13.117, 11.004], [9.786, 13.011, 1.497], [10.287, 3.417, 3.887], [0.007, 13.595, 1.075], [6.323, 10.137, 3.902], [3.977, 3.653, 2.546], [4.082, 12.722, 4.121], [1.124, 10.496, 8.811], [4.337, 7.625, 2.015], [4.486, 11.298, 0.594], [5.356, 4.017, 4.629], [13.173, 3.578, 5.821], [5.19, 2.064, 0.948], [0.724, 11.005, 12.22], [13.121, 6.71, 2.121], [12.508, 9.047, 6.119], [11.908, 12.864, 6.598], [9.265, 7.176, 3.261], [7.296, 9.357, 10.195], [11.743, 1.283, 3.983], [8.361, 8.649, 6.857], [1.536, 0.407, 6.145], [12.782, 6.86, 4.685], [0.402, 8.982, 10.652], [8.09, 7.022, 9.949], [8.595, 9.223, 4.459], [5.485, 1.823, 12.041], [6.718, 1.817, 4.625], [8.758, 0.224, 8.594], [2.91, 0.341, 8.231], [10.543, 9.568, 7.662]], "S": [[5.802, 9.548, 1.778], [8.756, 2.615, 5.443], [0.984, 1.982, 0.263], [7.249, 1.852, 2.212], [3.523, 1.074, 4.942], [5.178, 4.442, 0.769], [2.095, 4.892, 2.173], [3.249, 12.566, 2.086], [11.64, 6.156, 8.617], [11.38, 11.203, 1.85], [12.444, 11.093, 4.968], [0.68, 5.619, 5.74], [13.095, 12.125, 8.685], [6.663, 13.488, 8.087], [0.98, 2.439, 7.19], [0.935, 9.171, 6.983], [2.905, 8.271, 3.681], [11.067, 7.865, 1.924], [11.559, 1.053, 1.623], [5.832, 9.463, 11.895], [3.143, 11.296, 5.554], [6.333, 12.611, 0.264], [12.615, 12.573, 12.487], [12.282, 4.572, 1.716], [6.295, 12.366, 4.137], [9.907, 11.741, 7.244], [8.953, 9.693, 13.338], [1.024, 10.239, 0.683], [9.44, 12.995, 3.856], [0.363, 2.194, 3.822], [6.363, 6.045, 4.256]], "Sb": [[10.571, 5.726, 12.617], [7.664, 5.642, 12.184], [11.366, 9.49, 10.216], [10.414, 5.76, 5.194], [0.878, 4.793, 11.817], [11.818, 3.363, 11.534], [2.838, 12.587, 11.893], [1.542, 1.028, 10.403], [7.213, 6.033, 1.906], [3.641, 4.288, 6.7], [9.595, 1.465, 12.61], [4.883, 2.186, 8.384], [1.495, 6.402, 9.56], [11.406, 3.699, 8.693], [0.159, 7.254, 13.075], [7.703, 3.012, 11.143], [3.527, 3.191, 10.793], [3.577, 11.551, 9.302], [6.133, 12.898, 11.46], [7.765, 6.037, 7.526], [4.236, 8.544, 7.556], [8.551, 3.023, 8.259], [4.248, 6.201, 10.482], [2.685, 8.589, 13.528], [6.498, 10.338, 7.855], [8.854, 3.648, 1.602]]}}, "structure_relaxed_by_dft": {"cubic_cell_side_angstrom": 13.532, "positions_angstrom": {"Ge": [[12.386, 0.064, 10.095], [4.225, 9.292, 5.046], [5.082, 6.015, 7.886], [10.366, 6.949, 10.284], [9.064, 10.501, 11.277], [3.738, 8.889, 10.781], [11.161, 9.363, 0.138], [10.401, 10.9, 3.794], [0.496, 3.427, 2.015], [8.784, 12.981, 10.924], [9.671, 12.915, 1.398], [10.217, 3.336, 3.9], [13.519, 0.012, 0.967], [6.316, 10.112, 3.905], [3.886, 3.574, 2.61], [4.023, 12.654, 4.139], [1.154, 10.416, 8.741], [4.367, 7.539, 2.008], [4.429, 11.194, 0.588], [5.416, 4.074, 4.618], [12.895, 3.553, 5.866], [5.07, 1.874, 0.978], [0.704, 10.96, 12.199], [13.22, 6.695, 2.265], [12.459, 9.034, 6.138], [12.524, 13.051, 6.21], [9.263, 7.136, 3.06], [7.247, 9.294, 10.049], [11.665, 1.202, 3.889], [8.387, 8.539, 6.771], [1.543, 0.398, 6.343], [12.64, 6.84, 4.774], [0.437, 8.951, 10.645], [7.983, 6.937, 9.831], [8.608, 9.148, 4.365], [5.379, 1.911, 11.933], [6.59, 1.804, 4.605], [8.825, 13.503, 8.457], [2.917, 0.429, 8.383], [10.467, 9.633, 7.607]], "S": [[5.781, 9.491, 1.781], [8.734, 2.299, 5.404], [1.035, 2.064, 0.338], [7.226, 1.736, 2.221], [3.341, 1.088, 4.968], [5.031, 4.287, 0.759], [2.043, 4.99, 2.302], [3.177, 12.465, 2.112], [11.591, 6.052, 8.633], [11.341, 11.187, 1.71], [12.539, 10.979, 4.818], [0.531, 5.575, 5.95], [12.934, 11.839, 8.47], [6.647, 13.499, 7.989], [0.752, 2.352, 7.291], [1.001, 8.971, 7.003], [2.907, 8.157, 3.675], [11.173, 7.995, 2.092], [11.47, 1.103, 1.524], [5.753, 9.467, 11.721], [3.112, 11.206, 5.562], [6.3, 12.525, 0.205], [12.452, 12.46, 12.233], [12.176, 4.65, 1.818], [6.255, 12.386, 4.124], [9.815, 11.748, 7.054], [8.882, 9.491, 13.277], [1.038, 10.129, 0.734], [9.408, 12.887, 3.759], [0.336, 2.201, 3.86], [6.386, 6.131, 4.221]], "Sb": [[10.346, 5.714, 12.616], [7.436, 5.693, 12.099], [11.271, 9.401, 10.147], [10.244, 5.728, 5.093], [0.848, 4.638, 11.775], [11.546, 3.365, 11.476], [2.834, 12.541, 11.812], [1.392, 1.075, 10.493], [7.123, 5.966, 1.802], [3.542, 4.294, 6.539], [9.429, 1.517, 12.537], [4.888, 2.327, 8.181], [1.365, 6.26, 9.518], [11.248, 3.592, 8.603], [0.155, 7.156, 12.997], [7.595, 3.055, 11.001], [3.474, 3.268, 10.594], [3.609, 11.482, 9.2], [6.058, 12.856, 11.306], [7.702, 5.907, 7.409], [4.293, 8.504, 7.567], [8.452, 2.798, 8.063], [4.188, 6.146, 10.447], [2.68, 8.453, 13.44], [6.573, 10.276, 7.669], [8.777, 3.556, 1.598]]}}, "run_times": ["melt and quench on a learned NEP in LAMMPS, and an anneal on PET-MAD-S 1.6, 6 runs (97 to 103 atoms): 937 to 1,317 s each on 4 vCPUs (AMD EPYC, Intel Xeon).", "r²SCAN+rVV10 relaxation in VASP, 6 runs (97 to 103 atoms): 427 to 1,195 s each on 16 vCPUs (AMD EPYC, Intel Xeon).", "r²SCAN response to a field in VASP (97 atoms): 4,041 s on 16 vCPUs (AMD EPYC).", "r²SCAN+rVV10 force constants in VASP (97 atoms): 617 s on 16 vCPUs (Intel Xeon).", "r²SCAN+rVV10 elastic constants in VASP, 6 runs (97 to 103 atoms): 607 to 1,867 s each on 16 vCPUs (AMD EPYC, Intel Xeon).", "HSE06 levels in VASP, 4 runs (97 to 103 atoms): 138 to 289 s each on 16 vCPUs (AMD EPYC).", "r²SCAN optical spectrum in VASP, 4 runs (97 to 103 atoms): 408 to 610 s each on 16 vCPUs (AMD EPYC).", "r²SCAN response to a field in VASP, with no result, 3 runs: 58 to 112 s each on 16 vCPUs (AMD EPYC, Intel Xeon)."]}